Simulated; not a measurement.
{"formula": "SrAs2O6", "space_group": "P6_3/mcm", "property": "lattice thermal conductivity", "of": {"temperature_K": 600}, "method": {"name": "the phonons' Boltzmann equation with three-phonon, four-phonon and isotope scattering, and wave-like tunnelling between branches, on forces from r²SCAN", "program": "The DFT code, phono3py 4.13 and FourPhonon 1.3, with our own scripts for the force constants", "known_error": "In our test of r²SCAN near 300 K on 44 crystals that are bonded in three dimensions, it lay typically 13% above single crystals' measured values and 50% above polycrystals', and one in ten was off by a factor of 2."}, "notes": ["The crystal is taken as perfectly ordered, and any mixing of its elements on one kind of site, as in a solid solution, would usually lower the conductivity, and greatly if their masses differ widely.", "The conductivity is a mean over directions, for the perfect lattice as it is at 0 K, whether or not that survives to this temperature.", "The force constants were fitted to the forces in 52 randomly displaced supercells, with Born charges found by perturbation theory with r²SCAN.", "The strongest bonds set the cubic forces' share, which says little of a loosely held atom.", "The carriers' medians are weighted by the heat that each mode carries, and that of the free path needn't be the product of the other two. These medians follow whichever modes still carry the heat, so more scattering can raise them.", "The carriers' speed along a direction is only its part that way, and the figures that name no direction are of the mean.", "Branches are counted from the lowest at each wavevector.", "The phonons' mesh has 405 wavevectors, and a listed mode's share of the heat is that of all its equivalent wavevectors together. The modes nearest Γ also stand for the longer waves that the mesh misses, so their shares, and those of the lowest frequencies, depend on the mesh.", "Tunnelling between branches is in the conductivity, and is left out of the shares of the heat and of the medians.", "The grains' walls are taken to scatter every phonon. The values by axis within one grain have the bulk crystal's tunnelling.", "Wavevectors q are in the reciprocal axes of the conventional cell.", "The remaining notes are on the crystal's structure and ground state.", "The gap in r²SCAN is typically 20 to 30% too narrow, by our tests."], "values": {"conductivity_W_per_m_K": 7.3, "conductivity_by_axis_W_per_m_K": {"a": 9.0, "b": 9.0, "c": 3.9}, "isotopically_pure_conductivity_W_per_m_K": 7.3, "conductivity_in_100_nm_grains_W_per_m_K": 5.6, "conductivity_by_axis_within_one_100_nm_grain_W_per_m_K": {"a": 7.0, "b": 7.0, "c": 2.8}, "frequency_below_which_heat_is_carried_in_100_nm_grains_cm-1": {"50%": 106, "90%": 376}, "percent_of_heat_by_the_lowest_three_branches_in_100_nm_grains": 41, "lattice_thermal_diffusivity_mm2_per_s": 2.4, "isochoric_heat_capacity_MJ_per_m3_K": 3.0, "heat_carriers": {"median_free_path_nm": 16, "median_speed_km_per_s": 3.4, "median_lifetime_ps": 5.7, "percent_of_heat_capacity_that_carries_half_the_heat": 2.1}, "heat_carriers_along_the_best_direction": {"median_speed_km_per_s": 2.9, "median_lifetime_ps": 5.4, "percent_of_heat_capacity_that_carries_half_the_heat": 1.3}, "heat_carriers_along_the_worst_direction": {"median_speed_km_per_s": 2.4, "median_lifetime_ps": 8.6, "percent_of_heat_capacity_that_carries_half_the_heat": 0.41}, "frequency_below_which_heat_is_carried_cm-1": {"50%": 90, "90%": 351}, "percent_of_heat_by_frequency_cm-1": {"0 to 50": 16, "50 to 100": 41, "100 to 150": 15, "150 to 200": 6, "200 to 250": 5, "250 to 300": 2, "300 to 350": 4, "350 to 400": 4, "400 to 450": 2, "over 450": 4}, "percent_of_heat_by_branch": {"1": 11, "2": 22, "3": 19, "4": 6, "5": 8, "6": 5, "7 to 54": 30}, "modes_that_carry_the_most_heat": [{"branch": 3, "at": "q = (1/9, 0, 0)", "equivalent_wavevectors": 6, "frequency_cm-1": 66, "speed_km_per_s": 7.1, "lifetime_ps": 17, "percent_of_heat": 7.0}, {"branch": 2, "at": "q = (1/9, 0, 0)", "equivalent_wavevectors": 6, "frequency_cm-1": 35, "speed_km_per_s": 3.7, "lifetime_ps": 52, "percent_of_heat": 5.8}, {"branch": 3, "at": "q = (1/9, 0, 1/5)", "equivalent_wavevectors": 12, "frequency_cm-1": 70, "speed_km_per_s": 6.3, "lifetime_ps": 9.3, "percent_of_heat": 4.8}, {"branch": 3, "at": "q = (0, 0, 1/5)", "equivalent_wavevectors": 2, "frequency_cm-1": 34, "speed_km_per_s": 5.5, "lifetime_ps": 53, "percent_of_heat": 2.9}, {"branch": 2, "at": "q = (1/9, 0, 1/5)", "equivalent_wavevectors": 12, "frequency_cm-1": 39, "speed_km_per_s": 3.6, "lifetime_ps": 16, "percent_of_heat": 2.7}, {"branch": 2, "at": "q = (1/9, 0, 2/5)", "equivalent_wavevectors": 12, "frequency_cm-1": 56, "speed_km_per_s": 3.3, "lifetime_ps": 22, "percent_of_heat": 2.4}, {"branch": 1, "at": "q = (1/9, 0, 1/5)", "equivalent_wavevectors": 12, "frequency_cm-1": 38, "speed_km_per_s": 3.6, "lifetime_ps": 15, "percent_of_heat": 2.4}, {"branch": 5, "at": "q = (1/9, 0, 2/5)", "equivalent_wavevectors": 12, "frequency_cm-1": 82, "speed_km_per_s": 5.2, "lifetime_ps": 6.2, "percent_of_heat": 1.6}], "heat_capacity_weighted_anharmonic_linewidth_percent_of_frequency": 2.1, "cubic_forces_at_classical_thermal_displacements_percent_of_harmonic": 16, "four_phonon_percent_of_heat_carrying_phonons_scattering": 6, "tunnelling_percent_of_conductivity": 7}, "structure": {"cell": {"a": 4.868, "c": 10.926}, "sites": [["Sr", "2a", 0, 0, 0.25], ["As", "4d", "1/3", "2/3", 0], ["O", "12k", 0.3826, 0, 0.0949]], "relaxed_in": "r²SCAN", "starting_structure": "a calculated one from the Materials Project"}, "ground_state": {"method": "r²SCAN", "program": "dft", "energy_above_hull_meV_per_atom": 0, "magnetic_order": "none"}, "notes_on_the_results": {"notes": ["The conductivity would be 6% higher without four-phonon scattering, and 1% lower in the relaxation-time approximation.", "Our own correction for the longest sound waves, which phono3py's mesh samples poorly, gives 11% of the conductivity.", "Tunnelling isn't calculated again for the mean values without four-phonon scattering, with one isotope of each element and in grains, but is held at 0.48 W/(m K).", "By the fitted force constants, the lowest optical mode at Γ is 67 cm⁻¹, moving the atoms mostly perpendicular to c, with 61% of its kinetic energy on As and 39% on O; and the lowest mode of the waves that double the cell, at A, is 42 cm⁻¹, moving the atoms mostly perpendicular to c, with 49% of its kinetic energy on As, 31% on O and 20% on Sr.", "A separate calculation of its harmonic spectrum, by frozen waves, found no imaginary mode at its own wavevectors."]}, "run_times": {"this_property": ["Drawing of randomly displaced supercells: 1 s on 4 vCPUs (Intel Xeon).", "r²SCAN single point, 28 runs: from 13 s (54 atoms, 3 k-points) to 27 s (72 atoms, 3 k-points) on 4 vCPUs (AMD EPYC), summing to 9.6 min.", "r²SCAN single point, 28 runs: from 8 s (72 atoms, 4 k-points) to 25 s (90 atoms, 6 k-points) on 16 vCPUs (AMD EPYC), summing to 7.0 min.", "r²SCAN DFPT permittivity and Born charges with their ground state (18 atoms, 75 k-points, further k-points of its own for the field's response): 12 s on 16 vCPUs (AMD EPYC).", "phono3py and FourPhonon, phonon Boltzmann transport with three-phonon scattering and randomly sampled four-phonon processes, after a fit of force constants to given forces (18 atoms, 405 three-phonon q-points): 2.4 min on 16 vCPUs (Intel Xeon).", "Together these used 3.2 vCPU-hours."]}}